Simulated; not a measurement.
{"formula": "Au6Sn2Si", "space_group": "P2_1/c", "property": "plasma frequency and Fermi velocity", "method": {"name": "r²SCAN", "program": "The DFT code and BoltzTraP2 26.3.1", "known_error": "In our tests on 28 metals, its plasma frequencies missed the measured ones by 13% in the median and were mostly too high, most of all in the magnets Fe and FeSn, at 1.7 and 2.6 times the measured."}, "notes": ["BoltzTraP2 interpolated the bands from 9548 irreducible k-points. The sums over the Fermi surface are at 300 K, without spin–orbit coupling. The plasma frequency is Drude's, unscreened. All electrons are taken to have one mean free path λ, which isn't calculated. Correlations that make electrons heavier are left out."], "values": {"plasma_frequency_eV": 4.16, "rms_fermi_velocity_1e5_m_per_s": 6.0, "resistivity_times_mean_free_path_1e-16_ohm_m2": 18.6, "lowest_plasma_frequency_eV": 4.0, "highest_plasma_frequency_eV": 4.4, "resistivity_times_mean_free_path_along_best_axis_1e-16_ohm_m2": 16.6, "resistivity_times_mean_free_path_along_worst_axis_1e-16_ohm_m2": 20.0}, "structure": {"cell": {"a": 5.153, "b": 7.528, "c": 9.714, "beta": 105.53}, "sites": [["Au", "4e", 0.0272, 0.0726, 0.2493], ["Au", "4e", 0.1206, 0.6753, 0.9967], ["Au", "4e", 0.371, 0.1689, 0.9404], ["Sn", "4e", 0.4624, 0.0843, 0.6721], ["Si", "2a", 0, 0, 0]], "relaxed_in": "r²SCAN", "starting_structure": "a calculated one from the Alexandria database"}, "ground_state": {"method": "r²SCAN", "program": "dft", "energy_above_hull_meV_per_atom": 95, "magnetic_order": "none"}, "notes_on_the_results": {"notes": ["The plasma frequency is 4.40 eV at 22° from a, 4.05 along b and 4.00 at 7° from [101], with a root mean square of 4.16. On their own k-mesh, these sums have 0.37 states per eV and atom at the Fermi level.", "The resistivity times λ is 16.6 × 10⁻¹⁶ Ω m² at 10° from a, 19.5 along b and 20.0 at 10° from the normal to the ab plane, with a harmonic mean of 18.6."]}, "run_times": {"this_property": ["r²SCAN single point with band energies, 29 runs (18 atoms, 140 k-points): from 13 s (bands at 70 k-points) to 4.9 min (bands at 460 k-points) on 16 vCPUs, summing to 52 min.", "BoltzTraP2, band interpolation and Boltzmann transport, 4 runs (18 atoms, 8 bands): from 3 s (70 irreducible k-points) to 11 s (1,220 irreducible k-points) on 4 vCPUs (AMD EPYC), summing to 28 s.", "BoltzTraP2, band interpolation and Boltzmann transport, 2 runs (18 atoms, 8 bands): 30 s (3,472 irreducible k-points) and 4.5 min (9,548 irreducible k-points) on 32 vCPUs (AMD EPYC).", "Together these used 17 vCPU-hours."]}}